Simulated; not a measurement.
{"formula": "MnSb", "space_group": "Pmma", "property": "Bader charges", "method": {"name": "r²SCAN, with Bader's analysis of the density", "program": "our DFT code", "known_error": "In our tests on over 100 crystals, our DFT code's and VASP's mean charges of an element differed by 0.01 e in the median, and by about 0.3 e at most, in perchlorates, where our DFT code's match a calculation with all the electrons."}, "notes": ["Sites are numbered by element in the order of the structure's list, and are given only where an element's atoms differ by 0.05 e or more.", "A Bader charge is not an oxidation state: in a salt it's usually smaller, and in an alloy it also counts how the atoms share the space.", "Our own script averages the atoms' charges, and gives any maximum of the density on a bond between two like atoms of a non-metal or metalloid to those atoms.", "Electrons between the atoms, as in an electride, count as an atom's unless the density has a maximum there.", "The values leave out spin–orbit coupling.", "The remaining notes are on the crystal's structure and ground state.", "r²SCAN can give a metal moments that are too large, or that the real one lacks, and can choose the wrong order.", "r²SCAN's large moments on Mn made several metals' volumes over 5% too large in our tests."], "values": {"mean_charges_e": {"Mn": 0.46, "Sb": -0.46}, "charges_of_unlike_sites_e": {"Mn1": 0.49, "Mn2": 0.43, "Sb1": -0.27, "Sb2": -0.66}, "mean_basin_volumes_Å3": {"Mn": 14.0, "Sb": 30.1}}, "structure": {"cell": {"a": 5.456, "b": 4.284, "c": 7.549}, "sites": [["Mn", "2a", 0, 0, 0], ["Mn", "2f", 0.25, 0.5, 0.1919], ["Sb", "2e", 0.25, 0, 0.4037], ["Sb", "2f", 0.25, 0.5, 0.8219]], "relaxed_in": "r²SCAN", "starting_structure": "a calculated one from the Open Quantum Materials Database"}, "ground_state": {"method": "r²SCAN", "program": "our DFT code", "energy_above_hull_meV_per_atom": 137, "magnetic_order": "antiferromagnetic"}, "notes_on_the_results": {"notes": ["The remaining notes are on the crystal's structure and ground state.", "The crystal lies 137 meV per atom above another structure of this formula, in space group P6_3/mmc."]}, "run_times": {"this_property": ["Our DFT code, r²SCAN single point with Bader charges (16 atoms, 252 k-points, spin-polarised): 49 s on 16 vCPUs (Intel Xeon)."]}}